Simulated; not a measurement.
{"series": "Capture at the levels of Au_Si–Fe_i in silicon", "what_changes": "the charge", "about": "These values are gathered from the members' own records, and the series may have further members that aren't given here. A pair of members is compared in the methods that have both. The methods disagree on it if two put it in opposite orders, each by more than any stated margin, and it's otherwise too close to tell if one is within that margin. Signs are counted likewise. A percentage is null where the mean size is within the margin. Agreement between methods doesn't show that they're right.", "quantities": [{"quantity": "the level above the valence band, in eV", "methods_and_checks": ["DFT, in supercells of 120 to 224 sites, with the screened hybrid HSE06, r²SCAN with 1/ε∞ of exact exchange (DD-r²SCAN), the middle-range hybrid HISS and plain r²SCAN. Each has its own band edges and its own curves, along the line between the two charges' minima. A small v is a vacancy. HSE06's levels passed their lab check, missing 55 measured ones, mostly in Si, Ge and GaN, by 0.13 eV on average (10% of the gap), while HISS's and r²SCAN's failed it. HSE06's differences within a host missed by 0.14 eV, nearly their own mean size, its only three in oxides were about 0.4 eV too shallow, and no gate oxide or silicon nitride was checked."], "members": [{"member": "(+1/0)", "note": "Its own record has further notes.", "HSE06": 0.41, "DD-r²SCAN": 0.41, "HISS": 0.55, "r²SCAN": 0.26}, {"member": "(0/-1)", "note": "Its own record has further notes.", "HSE06": 0.79, "DD-r²SCAN": 0.78, "r²SCAN": 0.61}], "agreement": {"margin": 0.03, "all methods": {"on_each_member's_sign": {"agree": 2, "disagree": 0}, "on_each_pair's_order": {"agree": 1, "disagree": 0}}, "DD-r²SCAN against HSE06": {"on_each_member's_sign": {"agree": 2, "disagree": 0}, "on_each_pair's_order": {"agree": 1, "disagree": 0}, "mean_difference": -0.005, "mean_absolute_difference_as_percent_of_the_mean_size": 0.8, "mean_absolute_difference_in_changes_between_members_as_percent_of_their_mean_size": 2.6}, "r²SCAN against HSE06": {"on_each_member's_sign": {"agree": 2, "disagree": 0}, "on_each_pair's_order": {"agree": 1, "disagree": 0}, "mean_difference": -0.165, "mean_absolute_difference_as_percent_of_the_mean_size": 27.5, "mean_absolute_difference_in_changes_between_members_as_percent_of_their_mean_size": 7.9}}}, {"quantity": "the mean of the two charges' relaxation energies, in eV", "methods_and_checks": ["DFT, in supercells of 120 to 224 sites, with the screened hybrid HSE06, r²SCAN with 1/ε∞ of exact exchange (DD-r²SCAN), the middle-range hybrid HISS and plain r²SCAN. Each has its own band edges and its own curves, along the line between the two charges' minima. A small v is a vacancy. These missed their lab check: 20 in HSE06, mostly in GaN, were too large by 0.17 eV on average (53% of their mean), as an offset and not a factor, though changes within a host were good to 28%."], "members": [{"member": "(+1/0)", "note": "Its own record has further notes.", "HSE06": 0.12, "DD-r²SCAN": 0.11, "HISS": 0.11, "r²SCAN": 0.09}, {"member": "(0/-1)", "note": "Its own record has further notes.", "HSE06": 0.1, "DD-r²SCAN": 0.09, "r²SCAN": 0.08}], "agreement": {"margin": 0.03, "all methods": {"on_each_member's_sign": {"agree": 2, "disagree": 0}, "on_each_pair's_order": {"agree": 0, "disagree": 0, "too_close_to_tell": 1}}, "DD-r²SCAN against HSE06": {"on_each_member's_sign": {"agree": 2, "disagree": 0}, "on_each_pair's_order": {"agree": 0, "disagree": 0, "too_close_to_tell": 1}, "mean_difference": -0.01, "mean_absolute_difference_as_percent_of_the_mean_size": 9.1, "mean_absolute_difference_in_changes_between_members_as_percent_of_their_mean_size": null}, "r²SCAN against HSE06": {"on_each_member's_sign": {"agree": 2, "disagree": 0}, "on_each_pair's_order": {"agree": 0, "disagree": 0, "too_close_to_tell": 1}, "mean_difference": -0.025, "mean_absolute_difference_as_percent_of_the_mean_size": 22.7, "mean_absolute_difference_in_changes_between_members_as_percent_of_their_mean_size": null}}}]}